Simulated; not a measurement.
{"formula": "BaPt2Ga", "space_group": "P6_3/mmc", "property": "relaxed structure and formation energy", "method": {"name": "r²SCAN", "program": "our DFT code", "known_error": "On alloys and other crystals with few anions or none in our tests, it missed measured formation enthalpies by 0.05 eV per atom and volumes by 1.5% on average. Its competing phases and elements may have used any of our builds. Put on one zero, their energies agreed within 0.13 meV per atom in nine of ten, but about one magnetic run in fifty ended in another state."}, "notes": ["A learned potential took the relaxation's first steps, and DFT finished it. No distortion of lower symmetry was looked for, except any that an order of spins or orbitals brings, so the crystal may be unstable against one.", "The values with spin–orbit coupling rest on a further run, with no atom moved. All the others leave it out. In our tests on six compounds, our DFT code and VASP differed by 0.01 eV per atom on average in the coupling's effect on the formation energy.", "The hull is built from a list of measured and predicted phases of these elements, in the same method. Most of those were relaxed by a learned potential and then loosely by DFT, which in a few left the potential's cell as it was.", "In our tests the cohesive energies of 22 transition metals missed by 0.4 eV per atom on average, and a compound carries its elements' errors in proportion.", "The states at the Fermi level are averaged over about 0.1 eV.", "The formation energy is relative to bcc Ba, fcc Pt and α-Ga.", "Our list of phases has no other structure of this formula, so none was compared."], "structure": {"cell": {"a": 4.422, "c": 11.226}, "sites": [["Ba", "2c", "1/3", "2/3", 0.25], ["Pt", "4f", "1/3", "2/3", 0.5435], ["Ga", "2a", 0, 0, 0]], "relaxed_in": "r²SCAN", "before_relaxation": {"source": "a calculated one from the Alexandria database", "space_group": "P6_3/mmc", "cell": {"a": 4.451, "c": 11.361}, "sites": [["Ba", "2c", "1/3", "2/3", 0.25], ["Pt", "4f", "1/3", "2/3", 0.5458], ["Ga", "2a", 0, 0, 0]]}}, "values": {"formation_energy_eV_per_atom": -0.84, "energy_above_hull_meV_per_atom": 65, "cohesive_energy_eV_per_atom": 4.9, "band_gap_eV": 0.0, "states_at_fermi_level_per_eV_per_atom": 0.39, "unenhanced_sommerfeld_coefficient_mJ_per_K2_per_mol_of_atoms": 0.91, "density_g_per_cm3": 10.43, "volume_Å3_per_atom": 23.76, "magnetic_order": "none", "formation_energy_with_spin_orbit_eV_per_atom": -0.802, "band_gap_with_spin_orbit_eV": 0.0, "states_at_fermi_level_with_spin_orbit_per_eV_per_atom": 0.42, "dimensions_of_bonding": 3, "is_polar": false, "nearest_neighbours_Å": {"Pt–Ga": 2.6, "Ba–Pt": 3.29}, "neighbours": {"Ba": "8 Pt (2 at 3.29 and 6 at 3.45 Å) and 6 Ga at 3.79 Å", "Pt": "3 Ga at 2.60 Å, 3 Pt at 2.73 Å and 4 Ba (1 at 3.29 and 3 at 3.45 Å)", "Ga": "6 Pt at 2.60 Å and 6 Ba at 3.79 Å [icosahedron]"}, "lowest_mixture_of_other_formulas": [{"formula": "BaPt3Ga2", "space_group": "P6/mmm", "share_of_atoms": 0.375, "formation_energy_eV_per_atom": -0.895, "structure_is_from": "OQMD"}, {"formula": "Ba2Pt3", "space_group": "Cmce", "share_of_atoms": 0.312, "formation_energy_eV_per_atom": -0.903, "structure_is_from": "OQMD"}, {"formula": "BaPt2Ga2", "space_group": "P2_1/c", "share_of_atoms": 0.312, "formation_energy_eV_per_atom": -0.92, "structure_is_from": "the Materials Project"}], "energy_above_that_mixture_meV_per_atom": 65}, "notes_on_the_results": {"notes": ["No lower state came from starting with parallel spins."]}, "run_times": {"relaxation_and_ground_state": ["The learned potential PET-MAD, first guess at the structure, which DFT may not use (8 atoms): 12 s on 4 vCPUs (Intel Xeon).", "Our DFT code, r²SCAN single point, 5 runs (8 atoms): from 8 s (50 k-points, spin-polarised) to 16 s (256 k-points, spin-polarised, light settings) on 4 vCPUs (Intel Xeon), summing to 59 s.", "Our DFT code, r²SCAN relaxation (8 atoms, 324 k-points, 6 steps): 31 s on 4 vCPUs (Intel Xeon).", "Our DFT code, r²SCAN single point with band energies (8 atoms, 324 k-points, bands at 120 k-points): 36 s on 4 vCPUs (Intel Xeon).", "Our DFT code, r²SCAN single point with density of states (8 atoms, 147 k-points, 1,176-point k-mesh for the density of states): 24 s on 4 vCPUs (Intel Xeon).", "Our DFT code, r²SCAN+SOC single point with density of states (8 atoms, 147 k-points, 1,176-point k-mesh for the density of states): 20 s on 16 vCPUs (Intel Xeon).", "Together these used 16 vCPU-minutes."]}}